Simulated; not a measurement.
{"formula": "CuHg2AlS4", "space_group": "I-4", "property": "Pockels effect", "method": {"name": "r²SCAN perturbation theory for χ⁽²⁾, the Raman tensors, the Born charges and the vibrations at Γ, in a clamped cell at 0 K and at low optical frequency", "program": "The DFT code, with our own scripts for combining those by Veithen, Gonze and Ghosez's formula", "known_error": "The error of these figures isn't known, since our tests against measurement counted no such run."}, "notes": ["Copper's filled 3d levels lie too high in r²SCAN, which often makes the gap far too narrow, so the electrons' response may be several times too large.", "A direction in square brackets is a lattice vector's.", "The values leave out spin–orbit coupling.", "The remaining notes are on the crystal's structure and ground state.", "r²SCAN puts Cu's and Ag's filled d levels too high, so such a compound's gap is typically 0.6 to 1.1 eV too narrow, and can close."], "caution": "Some of these results are doubtful; see the notes after them.", "values": {"largest_r_pm_per_V": null, "largest_n3r_pm_per_V": null, "largest_n3r_over_the_permittivity_along_the_field_pm_per_V": null}, "structure": {"cell": {"a": 5.648, "c": 10.938}, "sites": [["Cu", "2a", 0, 0, 0], ["Hg", "2b", 0, 0, 0.5], ["Hg", "2c", 0, 0.5, 0.25], ["Al", "2d", 0, 0.5, 0.75], ["S", "8g", 0.2057, 0.2531, 0.8745]], "relaxed_in": "r²SCAN", "starting_structure": "a calculated one from the Alexandria database"}, "ground_state": {"method": "r²SCAN", "program": "dft", "energy_above_hull_meV_per_atom": 16, "magnetic_order": "none"}, "notes_on_the_results": {"notes": ["This run failed a check, so its figures are only in these notes, as calculated, and aren't given as values. In r²SCAN the least direct gap is only 0.50 eV, which is too small for us to rely on a response of third order.", "The electrons' response keeps r²SCAN's own gap, which is about 0.5 eV on its k-mesh, though a mesh can miss the band edges. The cell is clamped, as above its acoustic resonances, so the part that a piezoelectric strain adds is left out.", "r in pm/V, with its electrons' and its ions' parts in brackets, and x, y and z along a, b and c: r₆₃ = +10.6 (+1.01, +9.59), r₄₁ = +4.67 (+1.10, +3.57), r₅₁ = +1.16 (+1.51, −0.35), r₁₃ = +0.30 (+1.39, −1.09), and symmetry gives the rest.", "The largest coefficient for any polarisation of the light and direction of the field is 10.6 pm/V, for light polarised along [110] and a field along c. The clamped permittivity along that field is 19.6.", "Of that coefficient, taken as positive, the electrons give +1.01 pm/V and the ions +9.59. The ions' largest parts come from the vibrations at 52 cm⁻¹ (+4.02 pm/V, with its kinetic energy 63% on Hg, 17% on S and 10% on Al), 150 cm⁻¹ (+3.08 pm/V, with 50% on Cu and 35% on S) and 46 cm⁻¹ (+3.02 pm/V, with 61% on Hg, 25% on Cu and 12% on S).", "The electrons' refractive index n at low frequency is 2.947 for light polarised across c and 2.823 along it. A field E changes the refractive index n by −n³rE/2.", "The product n³r reaches 271 pm/V, for about the same light and field as r.", "The ratio of n³r to the clamped permittivity along the field reaches 13.9 pm/V, for about the same light and field as r."]}, "run_times": {"this_property": ["r²SCAN DFPT Raman tensors and χ⁽²⁾ with their ground state (8 atoms, 4×4×4 k-mesh, 8×8×8 k-mesh for the density and further k-points of its own for the field's response): 4.5 min on 16 vCPUs (AMD EPYC).", "r²SCAN DFPT Γ-point phonons, permittivity and Born charges with their ground state (8 atoms, 245 k-points, 245-point k-mesh for the density and further k-points of its own for the field's response): 74 s on 16 vCPUs (AMD EPYC).", "Together these used 92 vCPU-minutes."]}}